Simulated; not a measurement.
{"title": "First ligand exchange, on hydroxylated monoclinic HfO₂(001), with 7.6 bridging OH per nm²: ZnEt₂ binds at O–H and loses Et as C₂H₆", "sort": "first ligand exchange", "process": "Steps of this sort occur in a precursor's half-cycle of atomic layer deposition. These molecules and this surface are one of many combinations that were calculated for comparison, and need not be a working process.", "equation": "O–H* + ZnEt₂ → O–ZnEt* + C₂H₆", "notation": "A star marks what is bound to the surface. Et is ethyl.", "surface": "hydroxylated monoclinic HfO₂(001), with 7.6 bridging OH per nm²", "molecules": ["ZnEt₂, diethylzinc (DEZ)", "C₂H₆, ethane"], "series": [{"series": "on several surfaces: ZnEt₂ binds at X–H and loses Et as C₂H₆", "what_changes": "the surface", "here": "hydroxylated monoclinic HfO₂(001), with 7.6 bridging OH per nm²"}, {"series": "on hydroxylated monoclinic HfO₂(001), with 7.6 bridging OH per nm²: ZnEt₂ loses one Et after another, the first as it arrives from the gas", "what_changes": "the number of ligands already lost", "here": 0}], "method": {"slab": "The slab was cut from the bulk crystal, with 4 trilayers, of which the lowest is held. Water was split on it, at places that were sought with the learned potential PET-MAD and ranked in r²SCAN+rVV10. Its back has the same ending, which is held too. The cell has r²SCAN+rVV10's own lattice constants. For this record DFT relaxed all but the 36 held atoms of the slab's 120 (Hf₃₂H₁₆O₇₂), in a periodic cell of 10.18 by 10.37 Å at 90° (1.06 nm²) that is 27.5 Å high.", "dft": "Plane-wave PAW DFT in our DFT code, with a cutoff of 540 eV (around which the plane waves fade out), the Γ point alone, Gaussian smearing of 0.01 eV and a dipole correction. Each gas is one molecule in a box, at the same cutoff. Structures were converged on r²SCAN+rVV10's own forces, to 0.03 eV/Å unless a doubt says otherwise, by our optimiser, in which a learned potential only chooses the next point. Each energy is then a single point with a search for lower electronic states, magnetic ones included. The values in HSE06-D3(BJ), rev-vdW-DF2, RPBE and ωB97M-V are such single points on r²SCAN+rVV10's structures, and not those methods' own minima or saddles. RPBE has no dispersion term, so can put a state that dispersion binds, as it does a large adsorbed molecule, far too high.", "search": "Paths were searched with the potential PET-MAD (PET-MAD-S 1.6, learned from r²SCAN without spin), with D3(BJ) added. From 28 choices of reacting atoms it relaxed 224 poses with the bonds half made, tried to climb from 32 of them to saddles, and drove the bonds from 20 other starts, and found 49 paths, repeats included. The choices were of these sorts: at an OH bonded to two Hf, with that group's own hydrogen; at an OH bonded to two Hf, with the proton of a neighbour, an OH bonded to two Hf; at an O atom bonded to two Hf, with the proton of a neighbour, an OH bonded to two Hf; at an OH bonded to two Hf, with that group's own hydrogen, from a start that also touches an OH bonded to two Hf; at an OH bonded to two Hf, with that group's own hydrogen, from a start that also touches an O atom bonded to two Hf. A second learned potential made 192 further searches for saddles and relaxed 200 poses of the adsorbed gas. The path that is given began as the second potential's proposal. 10 of the lowest paths were then tried in DFT. The record gives one that runs downhill from the gas if there is one, and otherwise the lowest, preferring those without side reactions. Each saddle has a negative curvature in DFT, and was followed down on both sides. A lower path, or another reaction altogether, may exist. Any barrier between the gas and the path's start wasn't searched for in DFT.", "zero_point_terms": "They are harmonic, from the vibrations of 19 atoms at and around the reacting bonds, with all the others held. Each is for r²SCAN+rVV10's own states, and needn't suit a method whose value is between others.", "warnings": "The optimiser's points go through the program's interface for dynamics, which can warn of a trajectory's energy whenever the search jumps to an unrelated structure. A real change of electronic state at a given structure shows against its single point, and is then listed as a doubt."}, "known_errors": ["This sort of step missed our check against measurements. Against 4 measured apparent activation energies, of silanes with silica's OH and of water with Al–CH₃, with zero-point terms added, r²SCAN+rVV10 was off by 0.27 eV on average (31% of their mean size), and too low in 2. On the same structures the error was 0.26 eV (30%) in HSE06-D3(BJ), 0.28 eV (33%) in rev-vdW-DF2, 0.48 eV (56%) in RPBE. Of 5 differences over 0.3 eV between those cases, r²SCAN+rVV10 had the right sign in 3, and was off by 0.45 eV (55%) on average. One reference was measured in supercritical CO₂, and one is our slope through two measured rates. No barrier of a metal precursor, or on a nitride, was checked. As a rough test of energies, one molecule's ligand exchanges in r²SCAN+rVV10 released this share of a whole cycle's measured heat, which includes the film's condensation: 72% for Al₂O₃.", "In 97 random steps of this kind, searched with one potential, a second search with twice the tries found a path more than 0.1 eV lower, or one with no barrier, in 16, where barriers averaged 0.9 eV. Three slower ones hadn't ended, and neither search can find a mechanism that wasn't among its routes.", "On our structures, mostly of non-metals, VASP's single points repeated 133 of r²SCAN+rVV10's barriers to 0.008 eV on average (1% of their mean size), and 159 reaction energies to 0.012 eV (1%). A finer k-mesh moved such values by under 0.01 eV on average (under 1%), and by 0.17 eV at most.", "Energies are electronic ones, extrapolated to no smearing, with no zero-point, thermal or entropy terms and no spin–orbit coupling. They hold for this slab and coverage, and the slab's size wasn't varied for this case."], "reacting_bonds": {"site_and_mechanism": "at an OH bonded to two Hf, with that group's own hydrogen", "bonds_to_form": ["H109–C130", "Zn121–O101"], "bonds_to_break": ["O101–H109", "Zn121–C130"]}, "outcome": "One saddle was found on the path.", "values": [{"quantity": "barrier", "definition": "The energy of the saddle less that of the adsorbed complex. The path itself starts 0.08 eV above the latter, and no barrier between those two was calculated.", "eV": {"r²SCAN+rVV10": 0.55, "HSE06-D3(BJ)": 0.59, "rev-vdW-DF2": 0.54, "RPBE": 0.43, "ωB97M-V": 0.74}, "agreement": "The slab's 4 methods with dispersion span 0.20 eV, or 36% of r²SCAN+rVV10's value.", "zero_point_term_to_add_eV": {"r²SCAN+rVV10": -0.12}}, {"quantity": "saddle's energy from the gas", "definition": "The energy of the saddle less that of the reactants apart. It's negative where the saddle lies below the gas's level.", "eV": {"r²SCAN+rVV10": -0.63, "HSE06-D3(BJ)": -0.61, "rev-vdW-DF2": -0.26, "RPBE": 0.97, "ωB97M-V": -0.48}, "agreement": "The slab's 4 methods with dispersion agree on the sign, and span 0.37 eV, or 59% of r²SCAN+rVV10's value. RPBE, without dispersion, has the opposite sign to r²SCAN+rVV10.", "zero_point_term_to_add_eV": {"r²SCAN+rVV10": -0.09}}, {"quantity": "reverse barrier", "definition": "The energy of the saddle less that of the path's end.", "eV": {"r²SCAN+rVV10": 1.85, "HSE06-D3(BJ)": 1.9, "rev-vdW-DF2": 1.81, "RPBE": 1.97, "ωB97M-V": 2.0}, "agreement": "The slab's 4 methods with dispersion span 0.19 eV, or 10% of r²SCAN+rVV10's value.", "zero_point_term_to_add_eV": {"r²SCAN+rVV10": -0.14}}, {"quantity": "largest rise", "definition": "Each method's own largest rise from one state to a later one, between the reactants and the products, among the states that it calculated. In r²SCAN+rVV10 it's from the adsorbed complex to the saddle.", "eV": {"r²SCAN+rVV10": 0.55, "HSE06-D3(BJ)": 0.59, "rev-vdW-DF2": 0.54, "RPBE": 0.97, "ωB97M-V": 0.74}, "agreement": "The slab's 4 methods with dispersion span 0.20 eV, or 36% of r²SCAN+rVV10's value.", "zero_point_term_to_add_eV": {"r²SCAN+rVV10": -0.12}}, {"quantity": "adsorption energy", "definition": "The energy of the adsorbed complex less that of the reactants apart. It's negative where the gas binds, before it reacts. Only places near the reacting sites were searched.", "eV": {"r²SCAN+rVV10": -1.18, "HSE06-D3(BJ)": -1.2, "rev-vdW-DF2": -0.8, "RPBE": 0.54, "ωB97M-V": -1.22}, "agreement": "The slab's 4 methods with dispersion agree on the sign, and span 0.42 eV, or 36% of r²SCAN+rVV10's value. RPBE, without dispersion, has the opposite sign to r²SCAN+rVV10.", "zero_point_term_to_add_eV": {"r²SCAN+rVV10": 0.03}}, {"quantity": "reaction energy", "definition": "The energy of the products apart less that of the reactants apart. It's negative where the step releases energy. The surface after was relaxed from this path's end, and may not be in its lowest form.", "eV": {"r²SCAN+rVV10": -2.12, "HSE06-D3(BJ)": -2.12, "rev-vdW-DF2": -1.78, "RPBE": -1.23, "ωB97M-V": -2.09}, "agreement": "The slab's 4 methods with dispersion agree on the sign, and span 0.34 eV, or 16% of r²SCAN+rVV10's value. RPBE, without dispersion, has the same sign as r²SCAN+rVV10.", "zero_point_term_to_add_eV": {"r²SCAN+rVV10": 0.01}}, {"quantity": "reaction energy before anything leaves", "definition": "The energy of the path's end less that of the reactants apart.", "eV": {"r²SCAN+rVV10": -2.48, "HSE06-D3(BJ)": -2.51, "rev-vdW-DF2": -2.07, "RPBE": -1.0, "ωB97M-V": -2.48}, "agreement": "The slab's 4 methods with dispersion agree on the sign, and span 0.44 eV, or 18% of r²SCAN+rVV10's value. RPBE, without dispersion, has the same sign as r²SCAN+rVV10.", "zero_point_term_to_add_eV": {"r²SCAN+rVV10": 0.05}}, {"quantity": "desorption energy of what leaves", "definition": "The energy of the products apart less that of the path's end. It includes the surface's relaxation afterwards, and no barrier to it was searched for.", "eV": {"r²SCAN+rVV10": 0.36, "HSE06-D3(BJ)": 0.39, "rev-vdW-DF2": 0.29, "RPBE": -0.24, "ωB97M-V": 0.39}, "agreement": "The slab's 4 methods with dispersion agree on the sign, and span 0.10 eV, or 28% of r²SCAN+rVV10's value. RPBE, without dispersion, has the opposite sign to r²SCAN+rVV10.", "zero_point_term_to_add_eV": {"r²SCAN+rVV10": -0.04}}], "rate_constants": {"about": "log₁₀ of rates in s⁻¹ over one saddle at one site, by harmonic transition-state theory. Each takes its method's energies, and r²SCAN+rVV10's quantum vibrations of the atoms that the zero-point terms cover, with those under 50 cm⁻¹ raised to that. The spread is that of the methods with dispersion. It isn't the whole error, since tunnelling, other paths, anharmonic motion and the other atoms' entropy are left out. None is given where a barrier is too low for the theory, or from a molecule that the method binds by under 3kT. They haven't been checked against measurements, and aren't rates of growth or etching.", "tables": [{"of": "From the gas over the saddle. It's for a free site and an ideal gas at 1 Torr, and holds while adsorbed molecules mostly desorb again. None is given where they would mostly fill the site.", "rates": [{"celsius": 100, "log10_per_second": {"r²SCAN+rVV10": null, "HSE06-D3(BJ)": null, "rev-vdW-DF2": 3.9, "RPBE": -12.8, "ωB97M-V": null}}, {"celsius": 200, "log10_per_second": {"r²SCAN+rVV10": null, "HSE06-D3(BJ)": null, "rev-vdW-DF2": 3.0, "RPBE": -10.2, "ωB97M-V": null}}, {"celsius": 300, "log10_per_second": {"r²SCAN+rVV10": null, "HSE06-D3(BJ)": null, "rev-vdW-DF2": 2.4, "RPBE": -8.4, "ωB97M-V": 4.3}}, {"celsius": 400, "log10_per_second": {"r²SCAN+rVV10": null, "HSE06-D3(BJ)": null, "rev-vdW-DF2": 2.0, "RPBE": -7.2, "ωB97M-V": 3.6}}]}, {"of": "From the adsorbed complex over the saddle. The molecule can desorb instead, so this doesn't rank gases by how readily they react.", "rates": [{"celsius": 100, "log10_per_second": {"r²SCAN+rVV10": 6.5, "HSE06-D3(BJ)": 6.0, "rev-vdW-DF2": 6.7, "RPBE": null, "ωB97M-V": 4.0}, "spread_in_decades": 2.7}, {"celsius": 200, "log10_per_second": {"r²SCAN+rVV10": 7.8, "HSE06-D3(BJ)": 7.3, "rev-vdW-DF2": 7.9, "RPBE": null, "ωB97M-V": 5.8}, "spread_in_decades": 2.1}, {"celsius": 300, "log10_per_second": {"r²SCAN+rVV10": 8.6, "HSE06-D3(BJ)": 8.2, "rev-vdW-DF2": 8.7, "RPBE": null, "ωB97M-V": 7.0}, "spread_in_decades": 1.7}, {"celsius": 400, "log10_per_second": {"r²SCAN+rVV10": 9.2, "HSE06-D3(BJ)": 8.9, "rev-vdW-DF2": 9.3, "RPBE": null, "ωB97M-V": 7.8}, "spread_in_decades": 1.5}]}, {"of": "Backwards from the path's end over the saddle. The molecule can desorb instead, so this doesn't rank gases by how readily they react.", "rates": [{"celsius": 100, "log10_per_second": {"r²SCAN+rVV10": -11.5, "HSE06-D3(BJ)": -12.2, "rev-vdW-DF2": -11.0, "RPBE": null, "ωB97M-V": -13.5}, "spread_in_decades": 2.5}, {"celsius": 200, "log10_per_second": {"r²SCAN+rVV10": -6.7, "HSE06-D3(BJ)": -7.2, "rev-vdW-DF2": -6.3, "RPBE": null, "ωB97M-V": -8.3}, "spread_in_decades": 2.0}, {"celsius": 300, "log10_per_second": {"r²SCAN+rVV10": -3.5, "HSE06-D3(BJ)": -4.0, "rev-vdW-DF2": -3.2, "RPBE": null, "ωB97M-V": -4.8}, "spread_in_decades": 1.6}, {"celsius": 400, "log10_per_second": {"r²SCAN+rVV10": -1.3, "HSE06-D3(BJ)": -1.7, "rev-vdW-DF2": -1.0, "RPBE": null, "ωB97M-V": -2.4}, "spread_in_decades": 1.4}]}]}, "notes": ["A separate search over sites and conformers found no product of this equation alone that lies more than 0.05 eV below this path's."], "states": {"about": "All of these are r²SCAN+rVV10's, unless a key names another method. An atom's number is its place in the cell, and a bonded neighbour is any atom within about 1.3 times the sum of the covalent radii, which at a saddle can be a mere contact. Energies count from the surface before the step, with any arriving gas far away. An imaginary wavenumber is from DFT's curvature along a direction that the optimiser's model gave, so its size is a lower limit. Stiff vibrations are the harmonic ones above 1300 cm⁻¹, of the atoms around the reacting bonds alone. A slab's gap and edges are those of the whole thin slab at its k-points, surface states and underside included, so they aren't the material's own. Where a molecule has no bound empty level, its LUMO is a state of its box. The dipole is the whole cell's, and is positive where its positive end is on top.", "in_order": [{"state": "the surface before the step", "is": "a minimum", "lengths_Å": {"O101–H109": 0.98}, "stiff_vibrations_per_cm": [3489], "bonded_neighbours_Å": {"O101": "H109 0.98, Hf99 2.15, Hf95 2.18", "H109": "O101 0.98"}, "bader_charges_e": {"O101": -1.33, "H109": 0.62}, "gap_eV": {"r²SCAN+rVV10": 4.83, "HSE06-D3(BJ)": 5.98}, "band_edges_from_the_vacuum_eV": {"r²SCAN+rVV10": {"highest_filled": -7.09, "lowest_empty": -2.26}, "HSE06-D3(BJ)": {"highest_filled": -7.83, "lowest_empty": -1.85}}, "dipole_e_Å": -0.01}, {"state": "the arriving gas", "is": "a molecule of ZnC₄H₁₀", "lengths_Å": {"Zn121–C130": 1.93}, "bonded_neighbours_Å": {"Zn121": "C130 1.93, C123 1.93", "C130": "H134 1.10, H135 1.10, C129 1.53, Zn121 1.93"}, "bader_charges_e": {"Zn121": 0.78, "C130": -0.31}, "homo_lumo_gap_eV": {"r²SCAN+rVV10": 5.15, "HSE06-D3(BJ)": 5.59}}, {"state": "the adsorbed complex", "is": "a minimum off the path, the lowest that was found with the gas whole, which may lie at another site", "energy_eV": -1.18, "lengths_Å": {"Zn121–C130": 1.98, "Zn121–O106": 2.18, "Zn121–Hf99": 3.16}, "bonded_neighbours_Å": {"Hf99": "O106 2.00, O90 2.04, O88 2.06, O101 2.14, O115 2.16, O81 2.22", "O106": "Hf99 2.00, Hf94 2.02, Zn121 2.18", "Zn121": "C123 1.95, C130 1.98, O106 2.18", "C130": "H134 1.10, H135 1.11, C129 1.53, Zn121 1.98"}, "bader_charges_e": {"Hf99": 2.69, "O106": -1.31, "Zn121": 0.9, "C130": -0.34, "sum over the atoms from the gas": -0.02}, "gap_eV": {"r²SCAN+rVV10": 3.24, "HSE06-D3(BJ)": 4.14}, "dipole_e_Å": -0.1, "other_bonds_since_the_reactants": "O106–Zn121 formed"}, {"state": "the path's start", "is": "a minimum", "energy_eV": -1.1, "lengths_Å": {"H109–C130": 2.83, "Zn121–O101": 3.81, "O101–H109": 0.98, "Zn121–C130": 1.96}, "other_bonds_since_the_reactants": "O105–Zn121 formed"}, {"state": "the saddle", "is": "a saddle", "energy_eV": -0.63, "lengths_Å": {"H109–C130": 1.45, "Zn121–O101": 3.03, "O101–H109": 1.23, "Zn121–C130": 2.12}, "angles_deg": {"O101–H109–C130": 155, "Zn121–C130–H109": 67, "H109–O101–Zn121": 30, "C130–Zn121–O101": 58}, "imaginary_wavenumber_per_cm": 1109, "bonded_neighbours_Å": {"O101": "H109 1.23, Hf95 2.05, Hf99 2.10", "H109": "O101 1.23", "Zn121": "C123 1.96, C130 2.12, O105 2.07, O116 2.18", "C130": "H134 1.10, H135 1.10, C129 1.53, Zn121 2.12"}, "bader_charges_e": {"O101": -1.3, "H109": 0.45, "Zn121": 1.02, "C130": -0.39}, "gap_eV": {"r²SCAN+rVV10": 3.4, "HSE06-D3(BJ)": 4.35}, "dipole_e_Å": 0.03, "other_bonds_since_the_reactants": "O105–Zn121 and O116–Zn121 formed"}, {"state": "the path's end", "is": "a minimum", "energy_eV": -2.48, "lengths_Å": {"H109–C130": 1.09, "Zn121–O101": 2.0, "O101–H109": 6.08, "Zn121–C130": 4.41}, "bonded_neighbours_Å": {"O101": "Zn121 2.00, Hf95 2.04, Hf99 2.07", "H109": "C130 1.09", "Zn121": "C123 1.95, O101 2.00, O105 2.06, O116 2.09", "C130": "H109 1.09, H135 1.09, H134 1.10, C129 1.52"}, "bader_charges_e": {"O101": -1.34, "H109": 0.01, "Zn121": 1.06, "C130": 0.05}, "gap_eV": {"r²SCAN+rVV10": 3.66, "HSE06-D3(BJ)": 4.61}, "dipole_e_Å": 0.03, "other_bonds_since_the_reactants": "O105–Zn121 and O116–Zn121 formed"}, {"state": "the surface after the step", "is": "a minimum", "lengths_Å": {"Zn121–O101": 2.01}, "bonded_neighbours_Å": {"O101": "Zn121 2.01, Hf95 2.04, Hf99 2.07", "Zn121": "C123 1.95, O101 2.01, O105 2.06, O116 2.08"}, "bader_charges_e": {"O101": -1.34, "Zn121": 1.06}, "gap_eV": {"r²SCAN+rVV10": 3.61, "HSE06-D3(BJ)": 4.56}, "band_edges_from_the_vacuum_eV": {"r²SCAN+rVV10": {"highest_filled": -5.92, "lowest_empty": -2.31}, "HSE06-D3(BJ)": {"highest_filled": -6.48, "lowest_empty": -1.92}}, "dipole_e_Å": -0.04, "other_bonds_since_the_reactants": "O105–Zn121 and O116–Zn121 formed"}, {"state": "the leaving gas", "is": "a molecule of C₂H₆", "lengths_Å": {"H109–C130": 1.09}, "bonded_neighbours_Å": {"H109": "C130 1.09", "C130": "H109 1.09, H134 1.09, H135 1.09, C129 1.52"}, "bader_charges_e": {"H109": -0.02, "C130": 0.06}, "homo_lumo_gap_eV": {"r²SCAN+rVV10": 8.37, "HSE06-D3(BJ)": 8.77}}]}, "structures": {"about": "Positions in Å of the reacting groups and the atoms that hold them, with the vacuum along +z. The slab is periodic in its plane, so two bonded atoms may be printed a cell apart. The minima and saddles are r²SCAN+rVV10's.", "the path's start": "Hf95 6.77 2.76 15.54; Hf99 3.73 5.41 15.81; O101 5.56 4.37 16.31; O105 7.44 6.47 16.74; H109 6.15 4.97 16.80; O116 7.98 3.87 17.03; Zn121 6.99 6.77 18.89; C122 9.91 6.40 18.78; C123 8.79 7.02 19.62; H124 10.92 6.56 19.18; H125 9.78 5.31 18.69; H126 9.95 6.82 17.77; H127 8.99 8.09 19.76; H128 8.82 6.60 20.62; C129 4.55 5.28 19.53; C130 5.04 6.56 18.85; H131 4.80 5.29 20.59; H132 3.46 5.15 19.45; H133 5.02 4.39 19.11; H134 4.71 6.60 17.80; H135 4.56 7.43 19.32", "the saddle": "Hf95 6.69 2.84 15.58; Hf99 3.78 5.37 15.80; O101 5.51 4.32 16.36; O105 7.52 6.52 16.75; H109 5.68 4.68 17.53; O116 8.01 3.97 17.14; Zn121 7.28 5.49 18.53; C122 10.05 6.20 19.07; C123 8.68 6.12 19.75; H124 10.81 6.71 19.67; H125 10.45 5.20 18.84; H126 10.02 6.75 18.12; H127 8.39 7.11 20.11; H128 8.75 5.49 20.64; C129 5.17 3.39 19.36; C130 5.29 4.85 18.91; H131 6.05 3.08 19.92; H132 4.30 3.22 20.00; H133 5.10 2.71 18.51; H134 4.32 5.24 18.59; H135 5.50 5.47 19.80", "the path's end": "Hf95 6.68 2.82 15.55; Hf99 3.80 5.36 15.80; O101 5.52 4.32 16.31; O105 7.52 6.51 16.75; H109 1.08 7.35 19.15; O116 7.96 3.98 17.14; Zn121 6.43 5.18 17.88; C122 5.82 7.40 19.60; C123 5.64 5.88 19.51; H124 5.35 7.82 20.50; H125 6.88 7.68 19.63; H126 5.39 7.92 18.74; H127 4.57 5.63 19.54; H128 6.08 5.39 20.39; C129 -0.41 5.83 19.61; C130 0.01 7.17 19.02; H131 -0.21 5.80 20.69; H132 -1.48 5.65 19.47; H133 0.13 5.00 19.15; H134 -0.17 7.20 17.94; H135 -0.53 8.00 19.48"}, "run_times": ["search for the step's paths with the learned potential PET-MAD and D3(BJ) (135 atoms): 5,333 s on 16 vCPUs (AMD EPYC).", "first guesses at the step's saddles with the learned potential PET-MAD and D3(BJ) (135 atoms): 493 s on 16 vCPUs (AMD EPYC).", "searches for saddles and their ends with a learned potential, and not DFT, 3 runs (135 atoms): 54 to 298 s each on one shared H100.", "turning groups about their bonds, with no energies: 4 s on 4 vCPUs (AMD EPYC).", "relaxations with a learned potential, and not DFT, 2 runs (127 to 135 atoms): 30 to 60 s each on one shared H100.", "checks of the proposed structures with the learned potential PET-MAD and D3(BJ), 2 runs (135 atoms): 56 to 184 s each on 8 vCPUs (AMD EPYC).", "r²SCAN+rVV10 relaxation in our DFT code, with the learned potential PET-MAD choosing the steps, 10 runs (120 to 135 atoms): 39 to 199 s each on 16 vCPUs (AMD EPYC, Intel Xeon).", "r²SCAN+rVV10 single point in our DFT code, with a search for lower electronic states, 13 runs (120 to 135 atoms): 98 to 474 s each on 16 vCPUs (AMD EPYC, Intel Xeon).", "r²SCAN+rVV10 relaxation of a molecule in our DFT code, with the learned potential PET-MAD choosing the steps, 3 runs (8 to 15 atoms): 28 to 76 s each on 8 vCPUs (AMD EPYC, Intel Xeon).", "r²SCAN+rVV10 single point of a molecule in our DFT code, with a search for lower electronic states, 3 runs (8 to 15 atoms): 21 to 37 s each on 8 vCPUs (AMD EPYC).", "r²SCAN+rVV10 search for saddles and their ends in our DFT code, with the learned potential PET-MAD choosing the steps (135 atoms): 2,045 s on 16 vCPUs (AMD EPYC).", "search for the lowest product with the learned potential PET-MAD and D3(BJ) (135 atoms): 573 s on 16 vCPUs (AMD EPYC).", "rev-vdW-DF2 single point of a molecule in our DFT code, with a search for lower electronic states, 2 runs (8 to 15 atoms): 12 to 21 s each on 8 vCPUs (AMD EPYC).", "RPBE single point of a molecule in our DFT code, with a search for lower electronic states, 2 runs (8 to 15 atoms): 7 to 12 s each on 8 vCPUs (AMD EPYC).", "HSE06-D3(BJ) single point of a molecule in our DFT code, with a search for lower electronic states, 2 runs (8 to 15 atoms): 20 to 31 s each on 8 vCPUs (AMD EPYC).", "ωB97M-V single point of a molecule in our DFT code, with a search for lower electronic states, 2 runs (8 to 15 atoms): 33 to 85 s each on 8 vCPUs (AMD EPYC).", "rev-vdW-DF2 single point in our DFT code, with a search for lower electronic states (120 atoms): 36 s on 16 vCPUs (AMD EPYC).", "RPBE single point in our DFT code, with a search for lower electronic states (120 atoms): 29 s on 16 vCPUs (AMD EPYC).", "HSE06-D3(BJ) single point in our DFT code, with a search for lower electronic states (120 atoms): 23 s on one H200.", "ωB97M-V single point in our DFT code, with a search for lower electronic states (120 atoms): 43 s on one H200.", "rev-vdW-DF2 single points on 4 structures in our DFT code, with a search for lower electronic states (135 atoms): 215 s on 16 vCPUs (AMD EPYC).", "RPBE single points on 4 structures in our DFT code, with a search for lower electronic states (135 atoms): 230 s on 16 vCPUs (Intel Xeon).", "HSE06-D3(BJ) single points on 4 structures in our DFT code, with a search for lower electronic states (135 atoms): 2,269 s on 16 vCPUs (AMD EPYC).", "ωB97M-V single points on 4 structures in our DFT code, with a search for lower electronic states (135 atoms): 6,476 s on 16 vCPUs (AMD EPYC).", "r²SCAN+rVV10 force constants by finite differences in our DFT code, 5 runs (120 to 135 atoms): 284 to 1,572 s each on 16 vCPUs (AMD EPYC, Intel Xeon, Intel Xeon 6975P-C).", "r²SCAN+rVV10 force constants by finite differences in our DFT code, 2 runs (8 to 15 atoms): 101 to 469 s each on 8 vCPUs (AMD EPYC)."]}